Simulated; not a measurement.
{"formula": "BaPdAuGe2", "space_group": "P4/nmm", "property": "orbital make-up of the electronic states", "method": {"name": "r²SCAN, with Löwdin's projections of the states", "program": "our DFT code", "known_error": "In our tests on 61 crystals, our DFT code and VASP agreed within 0.05 eV on a centre and 1 point on a share nine times in ten, but another choice of orbitals often changes a share by 10 to 60% of itself, and typically moves a centre by 0.1 eV, or by 0.3 for an early metal's d and 0.7 for a metal's p."}, "notes": ["Our DFT code projects the states on free atoms' orbitals, made orthogonal by Löwdin's method, and our own script averages over energy, so counts and shares are approximate.", "A shell's centre is the mean energy of the middle 80% of its filled states, over all its element's atoms, and its marks are the means around their 10% and 90% points. Its count includes its share of the bonds, so a formally empty shell has one too.", "Energies are from the Fermi level, and states are counted down to −12 eV, or −17 for Ba 5p, Ge 4s and Ge 4p. A shell may have gaps between its marks, so its centre is a mean and needn't be a level. Weight in a distant band can pull a mark far out, and the centre too.", "Densities of states are of both spins, and are converged to about 5%, except beside narrow peaks and in dips. Those at the Fermi level are averaged over about 0.1 eV, so beside a steep edge they take in its tail.", "The rest of the states lies in shells that aren't named, such as most elements' outer s, or in no orbital, as between the atoms. Most metals' empty p shells aren't projected on, so their neighbours' counts and shares take in part of that weight.", "The empty d shell of Ba is projected on for the shares, and not for the counts.", "The d shell of Ba is wide enough to take in part of the neighbours' states, so its weight at the Fermi level can be too high.", "These states are calculated without spin–orbit coupling, which would split Au 5d and Ba 5p."], "values": {"filled_shells": {"Ba 5p": {"electrons_per_atom": 6.0, "centre_eV": -13.19, "lower_mark_eV": -13.4, "upper_mark_eV": -11.7}, "Pd 4d": {"electrons_per_atom": 9.3, "centre_eV": -3.34, "lower_mark_eV": -4.7, "upper_mark_eV": -1.9}, "Au 5d": {"electrons_per_atom": 9.6, "centre_eV": -4.76, "lower_mark_eV": -5.8, "upper_mark_eV": -3.3}, "Ge 4s": {"electrons_per_atom": 1.6, "centre_eV": -8.33, "lower_mark_eV": -10.0, "upper_mark_eV": -2.4}, "Ge 4p": {"electrons_per_atom": 3.1, "centre_eV": -2.75, "lower_mark_eV": -6.3, "upper_mark_eV": -0.4}}, "states_at_the_fermi_level_per_eV_per_atom": 0.51, "mean_states_per_eV_per_atom_in_ranges_from_the_fermi_level": {"−1.5 to 0 eV": 0.53, "−0.3 to 0 eV": 0.5, "0 to 0.3 eV": 0.47, "0 to 1.5 eV": 0.36}, "shares_at_the_fermi_level_percent": {"Ge 4p": 51, "Ba 5d": 21, "Pd 4d": 11, "Au 5d": 6, "Ge 4s": 4, "the rest": 7}, "states_at_the_fermi_level_per_eV_per_atom_of_its_element": {"Ba 5d": 0.53, "Pd 4d": 0.28, "Au 5d": 0.16, "Ge 4s": 0.054, "Ge 4p": 0.64}}, "structure": {"origin_choice": 2, "cell": {"a": 4.58, "c": 10.406}, "sites": [["Ba", "2c", 0.25, 0.25, 0.2543], ["Pd", "2c", 0.25, 0.25, 0.6163], ["Au", "2a", 0.75, 0.25, 0], ["Ge", "2b", 0.75, 0.25, 0.5], ["Ge", "2c", 0.25, 0.25, 0.866]], "relaxed_in": "r²SCAN", "starting_structure": "a calculated one from the Open Quantum Materials Database"}, "ground_state": {"method": "r²SCAN", "program": "our DFT code", "energy_above_hull_meV_per_atom": 37, "magnetic_order": "none"}, "notes_on_the_results": {"notes": ["Within 1.5 eV of the Fermi level the density of states, per eV and atom and averaged over about 0.1 eV, is highest (0.64) at −0.50 eV. Within 1.5 eV of the Fermi level it is lowest (0.21) at the upper end of that range."]}, "run_times": {"this_property": ["Our DFT code, r²SCAN single point with density of states, 2 runs (10 atoms, 256 k-points, 1,372-point k-mesh for the density of states): 22 to 23 s each on 16 vCPUs (AMD EPYC).", "Of these, the runs added for the analysis of the shells (methods run: r²SCAN) used 6.1 vCPU-minutes.", "Of these, the runs added for the analysis of the Fermi level (methods run: r²SCAN) used 5.9 vCPU-minutes.", "A calculation may also rest on runs that weren't added for it."]}}